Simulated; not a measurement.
{"formula": "Ta3O7F", "space_group": "Cmmm", "property": "relaxed structure and formation energy", "method": {"name": "r²SCAN", "program": "dft", "known_error": "On oxides and halides in our tests, it missed measured formation enthalpies by 0.07 eV per atom and volumes by 1% on average. Its competing phases and elements may have used any of our builds. Put on one zero, their energies agreed within 0.13 meV per atom in nine of ten, but about one magnetic run in fifty ended in another state."}, "notes": ["The values with spin–orbit coupling rest on a further run, with no atom moved. All the others leave it out.", "The hull is built from a list of measured and predicted phases of these elements, in the same method. Most of those were relaxed by a learned potential and then loosely by DFT, which in a few left the potential's cell as it was.", "In our tests the cohesive energies of 22 transition metals missed by 0.4 eV per atom on average, and a compound carries its elements' errors in proportion.", "A label such as Ta1 counts that element's sites, in the structure's order.", "The formation energy is relative to bcc Ta, O₂ molecules and F₂ molecules.", "The relaxed crystal is itself among the listed phases, one from the Materials Project.", "The gap in r²SCAN is typically 20 to 30% too narrow, by our tests."], "caution": "Some of these results are doubtful; see the notes after them.", "structure": {"cell": {"a": 6.625, "b": 10.353, "c": 3.901}, "sites": [["Ta", "2a", 0, 0, 0], ["Ta", "4i", 0, 0.3162, 0], ["O", "2b", 0.5, 0, 0], ["O", "4j", 0, 0.2998, 0.5], ["O", "8p", 0.1898, 0.1415, 0], ["F", "2d", 0, 0, 0.5]], "relaxed_in": "r²SCAN", "before_relaxation": {"source": "a calculated one from the Alexandria database", "space_group": "Cmmm", "cell": {"a": 6.694, "b": 10.443, "c": 3.939}, "sites": [["Ta", "2a", 0, 0, 0], ["Ta", "4i", 0, 0.3163, 0], ["O", "2b", 0.5, 0, 0], ["O", "4j", 0, 0.3011, 0.5], ["O", "8p", 0.1899, 0.1414, 0], ["F", "2d", 0, 0, 0.5]]}}, "values": {"formation_energy_eV_per_atom": -3.099, "energy_above_hull_meV_per_atom": 62, "cohesive_energy_eV_per_atom": 7.16, "band_gap_eV": 2.52, "gap_is_direct": true, "least_direct_gap_eV": 2.52, "density_g_per_cm3": 8.36, "volume_Å3_per_atom": 12.16, "magnetic_order": "none", "formation_energy_with_spin_orbit_eV_per_atom": -3.094, "band_gap_with_spin_orbit_eV": 2.51, "least_direct_gap_with_spin_orbit_eV": 2.51, "dimensions_of_bonding": 3, "is_polar": false, "nearest_neighbours_Å": {"Ta–O": 1.9, "Ta–F": 1.95}, "neighbours": {"Ta1": "4 O at 1.93 Å and 2 F at 1.95 Å [TaO₄F₂ octahedron, angles 81 to 99°]", "Ta2": "7 O at 1.90 to 2.20 Å [TaO₇ pentagonal bipyramid]", "O1": "2 Ta at 1.90 Å (180° apart)", "O2": "2 Ta at 1.96 Å (170° apart)", "O3": "3 Ta (1 at 1.93, 1 at 2.10 and 1 at 2.20 Å)", "F": "2 Ta at 1.95 Å (180° apart)"}, "shortest_distances_of_other_pairs_Å": {"Ta–Ta": 3.27}, "lowest_mixture_of_other_formulas": [{"formula": "Ta2O5", "space_group": "C2/c", "share_of_atoms": 0.636, "formation_energy_eV_per_atom": -3.09, "structure_is_by_analogy": true}, {"formula": "TaO2F", "space_group": "P3_121", "share_of_atoms": 0.364, "formation_energy_eV_per_atom": -3.283, "structure_is_from": "our own calculations"}], "energy_above_that_mixture_meV_per_atom": 61}, "notes_on_the_results": {"notes": ["A learned potential took the relaxation's first steps, and DFT finished it. Its relaxation looked for no distortion of lower symmetry, except any that an order of spins or orbitals brings. A separate calculation of its harmonic phonons, in the same method, gave an imaginary mode. That may mean that the crystal would distort at 0 K. These values are for the structure as given.", "Through its 4 O and 2 F, Ta1 shares edges with 2 Ta, and corners with 6 Ta (Ta–O/F–Ta 143 to 180°). Through its 7 O, Ta2 shares edges with 3 Ta, and corners with 5 Ta.", "The crystal lies 62 meV per atom above another structure of this formula, one from the Materials Project in space group Cmmm too but with its atoms arranged differently. That structure has a formation energy of −3.161 eV per atom and 12.1 Å³ per atom, and is listed with 11 atoms in its primitive cell. On its own mesh of k-points, that structure's gap is 2.8 eV in r²SCAN.", "No moments survive from a start with parallel spins.", "The band gap is direct, at the zone-boundary point k = (0, 1, 0). Here k is in the reciprocal axes of the conventional cell."]}, "run_times": {"relaxation_and_ground_state": ["The learned potential PET-MAD, first guess at the structure, which DFT may not use (11 atoms): 12 s on 4 vCPUs (Intel Xeon).", "r²SCAN single point, 3 runs (11 atoms): from 6 s (54 k-points) to 10 s (288 k-points) on 4 vCPUs (AMD EPYC), summing to 26 s.", "r²SCAN relaxation (11 atoms, 72 k-points, 6 steps): 13 s on 4 vCPUs (AMD EPYC).", "r²SCAN single point with band energies, 2 runs (11 atoms, 72 k-points): 9 s (bands at 11 k-points) and 11 s (bands at 86 k-points) on 4 vCPUs (AMD EPYC).", "r²SCAN+SOC single point with band energies (11 atoms, 54 k-points, bands at 11 k-points): 17 s on 4 vCPUs (AMD EPYC).", "Together these used 5.9 vCPU-minutes."]}}